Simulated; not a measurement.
{"formula": "Ni2CrS4", "space_group": "Imma", "property": "orbital make-up of the electronic states", "method": {"name": "r²SCAN, with Löwdin's projections of the states", "program": "our DFT code", "known_error": "In our tests on 61 crystals, our DFT code and VASP agreed within 0.05 eV on a centre and 1 point on a share nine times in ten, but another choice of orbitals often changes a share by 10 to 60% of itself, and typically moves a centre by 0.1 eV, or by 0.3 for an early metal's d and 0.7 for a metal's p."}, "notes": ["Our DFT code projects the states on free atoms' orbitals, made orthogonal by Löwdin's method, and our own script averages over energy, so counts and shares are approximate.", "A shell's centre is the mean energy of the middle 80% of its filled states, over all its element's atoms, and its marks are the means around their 10% and 90% points. Its count includes its share of the bonds, so a formally empty shell has one too.", "Energies are from the Fermi level, and states are counted down to −12 eV, or −17 for Cr 3d and S 3p. A shell may have gaps between its marks, so its centre is a mean and needn't be a level. Weight in a distant band can pull a mark far out, and the centre too.", "Densities of states are of both spins, and are converged to about 5%, except beside narrow peaks and in dips. Those at the Fermi level are averaged over about 0.1 eV, so beside a steep edge they take in its tail.", "The rest of the states lies in shells that aren't named, such as most elements' outer s, or in no orbital, as between the atoms. Most metals' empty p shells aren't projected on, so their neighbours' counts and shares take in part of that weight.", "The remaining notes are on the crystal's structure and ground state.", "Without a U, r²SCAN can turn an insulating sulfide or selenide with moments into a metal, as r²SCAN did GaV₄S₈ in our tests, though most such metals had no gap in HSE06 either.", "r²SCAN can give a metal moments that are too large, or that the real one lacks, and can choose the wrong order."], "structure": {"cell": {"a": 6.744, "b": 6.859, "c": 9.64}, "sites": [["Ni", "4a", 0, 0, 0], ["Ni", "4e", 0, 0.25, 0.6256], ["Cr", "4c", 0.25, 0.25, 0.25], ["S", "8h", 0, 0.0099, 0.2403], ["S", "8i", 0.2353, 0.25, 0.0046]], "relaxed_in": "r²SCAN", "starting_structure": "a calculated one from the Alexandria database"}, "values": {"filled_shells": {"Ni 3d": {"electrons_per_atom": 8.5, "centre_eV": -2.55, "lower_mark_eV": -4.7, "upper_mark_eV": -0.9}, "Cr 3d": {"electrons_per_atom": 4.8, "centre_eV": -2.54, "lower_mark_eV": -6.3, "upper_mark_eV": -0.9}, "S 3p": {"electrons_per_atom": 4.6, "centre_eV": -3.89, "lower_mark_eV": -6.0, "upper_mark_eV": -1.2}}, "states_at_the_fermi_level_per_eV_per_atom": 0.36, "mean_states_per_eV_per_atom_in_ranges_from_the_fermi_level": {"−1.5 to 0 eV": 0.71, "−0.3 to 0 eV": 0.36, "0 to 0.3 eV": 0.31, "0 to 1.5 eV": 0.47}, "shares_at_the_fermi_level_percent": {"Ni 3d": 45, "S 3p": 39, "Cr 3d": 10, "the rest": 6}, "states_at_the_fermi_level_per_eV_per_atom_of_its_element": {"Ni 3d": 0.57, "Cr 3d": 0.25, "S 3p": 0.25}}, "ground_state": {"method": "r²SCAN", "program": "our DFT code", "energy_above_hull_meV_per_atom": 20, "magnetic_order": "ferrimagnetic"}, "notes_on_the_results": {"notes": ["Within 1.5 eV of the Fermi level the density of states, per eV and atom and averaged over about 0.1 eV, is highest (1.42) at the lower end of that range. Within 1.5 eV of the Fermi level it is lowest (0.22) at the upper end of that range."]}, "run_times": {"this_property": ["Our DFT code, r²SCAN single point with density of states (14 atoms, 7×7×7 k-mesh, 12×12×12 k-mesh for the density of states, spin-polarised): 89 s on 16 vCPUs (AMD EPYC)."]}}